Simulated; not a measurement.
{"formula": "LiN3", "space_group": "C2/m", "property": "point defect", "of": {"defect": "P on N's site", "site": ["N", "2d", 0, 0.5, 0.5]}, "method": {"name": "r²SCAN supercell at one k-point, searched from several starting structures in PBEsol, corrected for its size, and set against HSE06's band edges", "program": "VASP 6.6.1, with our DFT code for the band edges and the permittivity, and pydefect 0.10.1 for the correction", "known_error": "This sort of defect wasn't checked systematically, but donors' levels deeper than 0.1 eV were 0.4 eV from measured ones on average, and anion vacancies' 0.6 eV, and localised holes were up to 0.8 eV too deep; formation energies were 0.5 eV off for Schottky and Frenkel pairs, nearly all in halides, and a like calculation of neutral oxygen vacancies was 0.8 eV off."}, "notes": ["The remaining notes are on the crystal's structure and ground state.", "r²SCAN makes azides too stable beside N₂. So an azide can seem stable though the real one would release energy by giving off N₂.", "The gap in r²SCAN is typically 20 to 30% too narrow, by our tests."], "caution": "Some of these results are doubtful; see the notes after them.", "values": {"host_band_gap_eV": 5.02, "stable_charges": [1, 0, -1, -2], "transition_levels": [{"charges": "+1/0", "above_valence_band_eV": 1.22, "below_conduction_band_eV": 3.8, "kind": "hole localised at the defect"}, {"charges": "0/-1", "above_valence_band_eV": 2.82, "below_conduction_band_eV": 2.2}, {"charges": "-1/-2", "above_valence_band_eV": 4.33, "below_conduction_band_eV": 0.69}], "formation_energy_with_fermi_level_at_valence_band_top_eV": {"+1": 3.84, "0": 5.06, "-1": 7.88, "-2": 12.21}, "formation_energy_with_fermi_level_in_mid_gap_eV": 5.06, "growth_for_these_energies": {"chemical_potentials_from_elements_at_0_K_eV": {"P": -4.29, "N": 0.0}, "in_equilibrium_with": ["the phases into which the crystal would decompose, in its place", "solid LiN₂ from our own calculations", "solid Li₇PN₄ from the Materials Project"]}, "unpaired_electrons": {"+1": 1, "0": 0, "-1": 1, "-2": 0}, "capture_of_a_carrier": {"charge_before": -1, "captures": "hole", "zero_phonon_line_eV": 2.82, "relaxation_energy_eV": 1.89, "mean_phonon_energy_meV": 72, "huang_rhys_factor": 26.1, "classical_barrier_to_nonradiative_capture_eV": 0.12, "emission_peak_if_radiative_eV": 0.94, "emission_width_at_300_K_eV": 0.92}}, "structure": {"cell": {"a": 5.541, "b": 3.296, "c": 4.849, "beta": 105.03}, "sites": [["Li", "2a", 0, 0, 0], ["N", "2d", 0, 0.5, 0.5], ["N", "4i", 0.3849, 0, 0.2605]], "relaxed_in": "r²SCAN", "starting_structure": "a calculated one from the Materials Project"}, "ground_state": {"method": "r²SCAN", "program": "our DFT code", "energy_above_hull_meV_per_atom": 52, "magnetic_order": "none"}, "notes_on_the_results": {"notes": ["Charges from +2 to −2 were calculated, in a supercell of 72 atoms whose images lie 9.7 Å apart. There, at one mean-value k-point, away from Γ, VASP relaxed 18 defect structures with PBEsol, and then, with r²SCAN, the best at each charge that the defect held. A relaxation stops, often at its first step in the second functional, once it is predicted to gain under 4 meV more in the first or 8 meV in the second, and that gain is counted. One that runs out of steps may have up to 50 meV left. The size correction (after Kumagai and Oba) uses a static permittivity of 6.6 to 13.4 by axis. Of two sites it is on the one that is lowest at a charge of 0, by 0.51 eV in PBEsol. Its other charges were started only there, and on another site its levels may differ.", "Aligned by the mean electrostatic potential, HSE06's valence-band top lies 0.47 eV below r²SCAN's, and its conduction-band bottom 0.37 eV above r²SCAN's, whose gap is 4.17 eV with the supercell's settings. Unless it is said below, a deep level stays put while those edges move, so its depth changes by that edge's shift.", "At the level (+1/0) the hole is localised on a pair of N that were 2.90 Å apart. Its energy is taken from the orbital that it empties, in the distorted cell with that orbital filled, since r²SCAN would spread it out, and moves with the valence-band top from r²SCAN to HSE06.", "At a charge of 0, it has 2 N at 1.51 Å, where N had 2 N at 1.17 Å, and lies 0.5 Å off the site, and one N atom has moved 0.7 Å towards the defect's site. At a charge of −1, with one unpaired electron and 76% of the atoms' spin on two N, it has 3 N at 1.53 to 1.74 Å, where N had 2 N at 1.17 Å, and lies 0.7 Å off the site, and one N atom has moved 0.7 Å towards the defect's site. At a charge of −2, it has 2 N at 1.57 Å, where N had 2 N at 1.17 Å, and lies 0.5 Å off the site. At a charge of +1 the defect has the localised hole. It is shared by two N, which close from 2.90 to 2.75 Å and hold 55% and 27% of its orbital. A bond forms between one N and one P, which close from 2.84 to 1.88 Å.", "By these energies the crystal can't form from N₂ at 1000 K and 1 bar (−1.03 eV for N), so, of the growths that its competing phases allow, the one that needs the least of that gas is taken, whether or not it is the best. These energies put the crystal 48 meV per atom above its competing phases of other formulas, so it is taken as level with them, which narrows the chemical potentials' range or fixes them.", "At a charge of −1 the defect can capture a hole from the valence-band top, which frees 2.82 eV. The atoms then move, by 2.4 amu^½ Å in mass-weighted distance, and give 1.89 eV to phonons, so the emission peaks at 0.94 eV. Of that relaxation, 0.49 eV is the correction for the cell's size, mostly for the ions' polarisation beyond it. The motion and its forces are only those within the cell. By the forces that set off that motion, the phonons' mean energy is 72 meV, and so the Huang–Rhys factor is 26. That makes the band 0.87 eV wide at half its height in the cold, and 0.92 eV at 300 K. The two states' parabolas cross 0.12 eV up, which is the classical barrier to capture without light. Any error in HSE06's gap passes into these energies. Stiff modes rule the phonons' mean energy, so the Huang–Rhys factor is a lower bound. The hole is taken from its band's edge, though by this method it first traps itself in this crystal, by 0.56 eV, which would lower the zero-phonon line by as much. In our tests in GaN, this method's emission peaks were 0.15 to 0.9 eV too low.", "By this method a hole also traps itself in the perfect crystal, by 0.56 eV, so no more than the rest of its depth binds it to the defect.", "By this method, the last electron at a charge of −2 is bound hardly more deeply, if at all, than one that traps itself in the perfect crystal, which gains 1.41 eV with its self-interaction avoided. So it may belong or pass to the host, and that charge may not be stable. An electron that might trap itself beside it wasn't sought. Only the nearest neighbours are listed, so longer bonds may be left out. HSE06 often makes so wide a gap too narrow, by a few tenths of an eV or, in the widest, by over 2 eV, so levels may lie further from one edge or both than is given, and one just inside the true gap may be missed. The edges' error also passes into the formation energies of charged states, and of those with a shallow or localised carrier."]}, "run_times": {"this_property": ["Our DFT code, r²SCAN single point (4 atoms, 196 k-points): 6 s on 4 vCPUs (Intel Xeon).", "Our DFT code, HSE06 single point with band energies (4 atoms, 147 k-points, bands at 6 k-points): 8 s on 16 vCPUs (Intel Xeon).", "Our DFT code, r²SCAN single point with band energies (4 atoms, 405 k-points, bands at 4 k-points): 9 s on 4 vCPUs (Intel Xeon).", "Our DFT code, r²SCAN DFPT Γ-point phonons, permittivity and Born charges with their ground state (4 atoms, 196 k-points, further k-points of its own for the field's response): 13 s on 4 vCPUs (AMD EPYC).", "pydefect, finite-size charge corrections, 27 runs: 2 to 4 s each on 4 vCPUs, summing to 67 s.", "Its runs, timed or not, include those on the perfect crystal, and any on an element, but not those behind its hull of competing phases."]}}